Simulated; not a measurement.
{"subject": "SiGe with B on 0.926% of the Ge sites (2.2×10²⁰ cm⁻³)", "series": ["Dopants on 0.926% of the Ge sites of SiGe (2.2×10²⁰ cm⁻³)", "B on Ge in SiGe"], "host": {"name": "SiGe", "space_group": "F-43m", "conventional_vectors_ang": {"a": [5.547, 0.0, 0.0], "b": [0.0, 5.547, 0.0], "c": [0.0, 0.0, 5.547]}, "about": "Its lattice was relaxed beforehand in our DFT code, with r²SCAN. It's an ordered model of an alloy whose real crystals are usually disordered.", "conduction_edge_at": "0.83 of the way from Γ to X", "valence_edge_at": "Γ"}, "cell": {"about": "One neutral dopant in a periodic cell with the undoped lattice, so the dopants form an ordered array, all of them substitutional, with no pairs, clusters or compensating defects. It doesn't show whether so much can be dissolved, or how much of it would be active in a real sample. In particular, one neutral dopant can't form a negative DX centre by taking another's electron.", "formula": "Ge107Si108B", "nearest_dopants_apart_ang": 16.6, "vectors_ang": [[16.64, 0.0, 0.0], [0.0, 16.64, 0.0], [0.0, 0.0, 16.64]]}, "structure": {"method": "r²SCAN in VASP 6.6.1 (our patched build), on a k-mesh of 3×3×3, through Γ, with our own optimiser. PBEsol first relaxed 6 starts with no symmetry in a cell of 64 atoms: the dopant on its site, with its neighbours moved out or in, with a bond broken in either of two ways, and shaken. r²SCAN then relaxed the lowest few there, each with the symmetry that it nearly had, and the best once more with no symmetry and a bond stretched. The lowest, and up to three others that might be lower at this concentration, were then relaxed in this cell. A form with less symmetry is taken only if it's lower by about 0.03 eV. In r²SCAN, a dopant whose valence differs from the replaced atom's began with a moment, and unless one is given lost it, or was lower without it. A hybrid's own relaxation, which wasn't run, might trap a carrier that this leaves free.", "site": "Ge site, beside 4 Si", "point_group": "-43m", "keeps_the_site's_symmetry": true, "dopant's_move_ang": 0.0, "bonds_ang": ["Si 2.088", "Si 2.088", "Si 2.088", "Si 2.088"], "the_replaced_atom's_bonds_ang": ["Si 2.402", "Si 2.402", "Si 2.402", "Si 2.402"], "atoms_near_the_dopant_ang": ["B 0.000 0.000 0.000", "Si -1.205 -1.205 1.205", "Si -1.205 1.205 -1.205", "Si 1.205 -1.205 -1.205", "Si 1.205 1.205 1.205", "Ge 0.014 2.708 2.708", "Ge -0.015 2.708 -2.708", "Ge -0.015 -2.708 2.708", "Ge 0.014 -2.708 -2.708", "Ge 2.708 0.014 2.708", "Ge 2.708 -0.015 -2.708", "Ge 2.708 2.708 0.014", "Ge 2.708 -2.708 -0.015", "Ge -2.708 -0.015 2.708", "Ge -2.708 0.014 -2.708", "Ge -2.708 2.708 -0.015", "Ge -2.708 -2.708 0.014"]}, "lattice_strain": {"method": "r²SCAN in VASP 6.6.1 (our patched build): the doped cell's stress, less the undoped cell's and corrected for the plane waves' cutoff and the forces left on its atoms, over the host's stiffness. This is the strain that would free the cell, to first order, averaged over the dopant's orientations. It includes the free carriers' own effect. The bands below are at the undoped lattice, and the gap's further change is the undoped host's under this strain, in r²SCAN.", "known_error": "Against measured lattices, for 17 dopants in Si, Ge, diamond, GaAs, GaSb and two oxides, the median error in the strain over the dopants' density was 0.25 Å³, or 9%, with every sign right, which passed our check. In those oxides, Nb's in SrTiO₃ was 1% too large, and Sn's in In₂O₃ 37% too small. It has no layered host.", "mean_linear_strain_percent": -0.159, "linear_strain_over_the_dopants'_density_ang3": -7.34, "gap's_further_change_eV": -0.007}, "bands": {"method": "Each method is a self-consistent run in VASP 6.6.1 (our patched build) on the structure above, with a Gaussian smearing of 0.08 eV and no spin–orbit coupling. Our own script unfolds its orbitals by projecting them on the host's Bloch states. A doped cell's band edge is where most of the weight of the host's edge state has gone, so the dopant's own states may lie in the gap beyond it. Where the dopant splits degenerate states, an edge or valley is the mean of those that fold onto one k-point of the cell. Changes are from the same cell with no dopant, and an edge's own shift is against the mean potential at the cores of the host's atoms beyond the dopant's neighbours. A share on an atom is that of the weight within all the atoms' spheres. Carriers count as free where over half of their orbital (or 35%, if that gives a whole number of them) lies on the host's few states nearest the edge, or nearly all on its nearest dozen, and the edge itself holds some. Two filled orbitals that share one such state evenly count as one. The plane waves reach 330 eV, with the PAW files B_GW, Ge_GW and Si_GW. The undoped host's Fermi surface for that many carriers comes from fine k-meshes of its primitive cell, in the same method, at 0 K, and gives the rigid bands' values. The unfolded band's shift and slope at 4 pairs of k-points then give the values with the dopant, and those with the same carriers in a uniform background in its place. Those points lie away from the array's Bragg planes, on HSE06's surface for the nearest of 0.5, 1, 2 or 3 carriers in the cell. An ordered array also slows an orbital just by mixing in the host's states that it folds nearby, as a random alloy wouldn't. So the slope is divided by that which the same mixture of up to 14 of the nearest would have in the rigid bands. The Fermi level and the edges keep the array's repulsion between those states, except among nearly level ones, whose mean is taken. The optical mass is ne²/ε₀ωp², with ωp unscreened, so a measured plasma edge lies lower by about √ε∞. It has no enhancement by phonons. None of these functionals has the carriers' dynamical screening, which narrows a real doped crystal's gap, and only the hybrid has part of their exchange. The array folds host states near the valence edge onto each other, and the dopant's self-consistent potential mixes them. The scattering potential is the root-mean-square matrix element between those that first become nearly level, about 0.14 eV from the edge and 0.38 Å⁻¹ apart, times the cell's volume. Where a second band is nearly level at the same wavevector, the mean includes the element with it too, which may be zero by symmetry. In the Born approximation the rate of scattering between them goes as its square. It isn't a mobility, and says nothing of scattering between other states. It's left out where the dopant mixes them strongly with further levels.", "known_error": "The masses missed our check against measured plasma energies: for 10 pairs of host and dopant, HSE06's median error was 32%, and the meta-GGAs' 19 to 34%. In HSE06, Mo in In₂O₃ got no mass, and counts as a miss. P in Ge was within 1%, Sn in In₂O₃ about 10% too light, C in GaAs 45% too heavy, and Nb in SrTiO₃ 65% too light. Two labs' masses for Al in ZnO themselves differ by a factor of 1.8. The rise of the absorption edge, or of the Fermi level over the valence edge, missed our check: for 10 donors in oxides and GaN, HSE06's was always above the measured one, by a median of 0.24 eV, or 82%, and the meta-GGAs' by 0.23 to 0.29 eV. It had the right order in 39 of the 41 pairs of one lab's samples that differ by over 0.05 eV. The gap's narrowing by carriers missed our check: for Si in β-Ga₂O₃ and Zn in GaAs, HSE06 gave only about 12% of that inferred from measurements, and the meta-GGAs about 5%. In our tests on F in ZnO and Al in Si, a cutoff of 620 eV with finer grids moved the meta-GGAs' change of gap, Fermi level and mass by at most 1%. For Al in 54 atoms of Si, a finer k-mesh moved HSE06's by 3%, 1% and under 1%. The array's shape matters. For 147 dopants in two shapes of cell, scaled to one concentration, r²SCAN's change of gap differed by a median of 0.012 eV (28% of it), and for one in ten by over 0.04 eV, or more than its own size. Between two shapes of cell, for 120 donors and acceptors in r²SCAN, the dopant's effect on the Fermi level differed by a median of 0.006 eV (2% of its depth), and for one in ten by over 0.04 eV (9%). Its effect on the mass differed by under 4% of the mass for nine in ten.", "r²SCAN, a meta-GGA": {"k_mesh": "3×3×3, through Γ", "spin": "It was run without spin.", "outcome": "Each dopant gives 1 free hole to the host's valence band, or 2.2×10²⁰ cm⁻³.", "undoped_gap_eV": 0.774, "gap_change_eV": -0.007, "conduction_edge": {"shift_eV": 0.014, "weight_kept_percent": 100, "on_the_dopant_percent": 0.1}, "valence_edge": {"shift_eV": 0.02, "weight_kept_percent": 100, "on_the_dopant_percent": 0.6}, "next_valleys": [{"band": "conduction", "at": "L", "from_the_edge_when_undoped_eV": 0.421, "change_eV": -0.006}], "free_holes": {"with_the_dopant": {"fermi_level_below_the_valence_edge_eV": 0.135, "fermi_level_below_the_conduction_edge_eV": 0.902, "optical_mass_in_electron_masses": 0.282, "unscreened_plasma_energy_eV": 1.03}, "undoped_in_a_uniform_background": {"gap_change_eV": 0.005, "fermi_level_below_the_valence_edge_eV": 0.137, "optical_mass_in_electron_masses": 0.28, "unscreened_plasma_energy_eV": 1.03}, "undoped_with_rigid_bands": {"fermi_level_below_the_valence_edge_eV": 0.137, "optical_mass_in_electron_masses": 0.28, "unscreened_plasma_energy_eV": 1.03, "states_at_the_fermi_level_per_eV_cm3": 2.5e+21}, "rigid_bands'_change_with_spin_orbit_coupling": {"fermi_level's_depth_eV": 0.051, "optical_mass_percent": 19}}, "band_at_the_fermi_surface": {"slope_over_the_undoped_band's": 0.99, "at_each_pair_of_k_points": [0.99, 0.99, 0.99, 0.99], "with_only_the_seven_nearest_put_down_to_the_array": 0.99, "with_the_array's_own_slowing": 0.99, "weight_kept_percent": 99, "on_the_dopant_percent": 0.6, "mostly_in_its_shell": "p", "on_the_replaced_atom_when_undoped_percent": 0.6}, "scattering_potential_for_holes_eV_ang3": 45.0}, "TASK, a meta-GGA made for band gaps": {"k_mesh": "3×3×3, through Γ", "spin": "It was run without spin.", "outcome": "Each dopant gives 1 free hole to the host's valence band, or 2.2×10²⁰ cm⁻³.", "undoped_gap_eV": 1.105, "gap_change_eV": -0.01, "conduction_edge": {"shift_eV": 0.014, "weight_kept_percent": 99, "on_the_dopant_percent": 0.1}, "valence_edge": {"shift_eV": 0.024, "weight_kept_percent": 100, "on_the_dopant_percent": 0.6}, "next_valleys": [{"band": "conduction", "at": "L", "from_the_edge_when_undoped_eV": 0.541, "change_eV": -0.006}], "free_holes": {"with_the_dopant": {"fermi_level_below_the_valence_edge_eV": 0.151, "fermi_level_below_the_conduction_edge_eV": 1.246, "optical_mass_in_electron_masses": 0.258, "unscreened_plasma_energy_eV": 1.08}, "undoped_in_a_uniform_background": {"gap_change_eV": 0.005, "fermi_level_below_the_valence_edge_eV": 0.153, "optical_mass_in_electron_masses": 0.256, "unscreened_plasma_energy_eV": 1.08}, "undoped_with_rigid_bands": {"fermi_level_below_the_valence_edge_eV": 0.153, "optical_mass_in_electron_masses": 0.256, "unscreened_plasma_energy_eV": 1.08, "states_at_the_fermi_level_per_eV_cm3": 2.2e+21}}, "band_at_the_fermi_surface": {"slope_over_the_undoped_band's": 0.99, "at_each_pair_of_k_points": [0.99, 0.99, 0.99, 0.99], "with_only_the_seven_nearest_put_down_to_the_array": 0.99, "with_the_array's_own_slowing": 0.99, "weight_kept_percent": 99, "on_the_dopant_percent": 0.6, "mostly_in_its_shell": "p", "on_the_replaced_atom_when_undoped_percent": 0.6}, "scattering_potential_for_holes_eV_ang3": 49.0}, "LAK, a meta-GGA made for gaps and bonding": {"k_mesh": "3×3×3, through Γ", "spin": "It was run without spin.", "outcome": "Each dopant gives 1 free hole to the host's valence band, or 2.2×10²⁰ cm⁻³.", "undoped_gap_eV": 1.112, "gap_change_eV": -0.008, "conduction_edge": {"shift_eV": 0.015, "weight_kept_percent": 100, "on_the_dopant_percent": 0.1}, "valence_edge": {"shift_eV": 0.024, "weight_kept_percent": 100, "on_the_dopant_percent": 0.6}, "next_valleys": [{"band": "conduction", "at": "L", "from_the_edge_when_undoped_eV": 0.45, "change_eV": -0.007}], "free_holes": {"with_the_dopant": {"fermi_level_below_the_valence_edge_eV": 0.132, "fermi_level_below_the_conduction_edge_eV": 1.236, "optical_mass_in_electron_masses": 0.298, "unscreened_plasma_energy_eV": 1.0}, "undoped_in_a_uniform_background": {"gap_change_eV": 0.004, "fermi_level_below_the_valence_edge_eV": 0.134, "optical_mass_in_electron_masses": 0.296, "unscreened_plasma_energy_eV": 1.01}, "undoped_with_rigid_bands": {"fermi_level_below_the_valence_edge_eV": 0.134, "optical_mass_in_electron_masses": 0.296, "unscreened_plasma_energy_eV": 1.01, "states_at_the_fermi_level_per_eV_cm3": 2.5e+21}}, "band_at_the_fermi_surface": {"slope_over_the_undoped_band's": 0.99, "at_each_pair_of_k_points": [0.99, 0.99, 0.99, 0.99], "with_only_the_seven_nearest_put_down_to_the_array": 0.99, "with_the_array's_own_slowing": 0.99, "weight_kept_percent": 99, "on_the_dopant_percent": 0.6, "mostly_in_its_shell": "p", "on_the_replaced_atom_when_undoped_percent": 0.5}, "scattering_potential_for_holes_eV_ang3": 47.0}, "no_result": {"HSE06": "It wasn't run in this cell."}, "agreement": "The methods agree on the number of free carriers. At the undoped lattice the gap changes by no more than 0.01 eV in r²SCAN and LAK, and narrows in TASK. Against the rigid bands', the optical mass changes by no more than 8% in r²SCAN, TASK and LAK."}, "run_times": ["PBEsol relaxation of a doped cell in VASP, 6 runs (64 atoms): 305 to 545 s each on 8 vCPUs (AMD EPYC).", "r²SCAN relaxation of a doped cell in VASP (64 atoms): 476 s on 16 vCPUs (AMD EPYC).", "r²SCAN relaxation of a doped cell in VASP, 3 runs (64 to 216 atoms): 1,662 to 3,475 s each on 32 vCPUs (AMD EPYC).", "r²SCAN bands of the doped cell in VASP (216 atoms): 3,277 s on 32 vCPUs (AMD EPYC).", "r²SCAN bands of the undoped cell in VASP (216 atoms): 2,831 s on 32 vCPUs (AMD EPYC).", "r²SCAN bands of the undoped cell with carriers in a uniform background in VASP (216 atoms): 2,676 s on 32 vCPUs (AMD EPYC).", "TASK bands of the doped cell in VASP (216 atoms): 3,285 s on 32 vCPUs (AMD EPYC).", "TASK bands of the undoped cell in VASP (216 atoms): 2,156 s on 32 vCPUs (AMD EPYC).", "TASK bands of the undoped cell with carriers in a uniform background in VASP (216 atoms): 2,442 s on 32 vCPUs (AMD EPYC).", "LAK bands of the doped cell in VASP (216 atoms): 1,716 s on 32 vCPUs (Intel Xeon).", "LAK bands of the undoped cell in VASP (216 atoms): 3,236 s on 32 vCPUs (AMD EPYC).", "LAK bands of the undoped cell with carriers in a uniform background in VASP (216 atoms): 2,493 s on 32 vCPUs (Intel Xeon).", "r²SCAN stress of the doped cell in VASP (216 atoms): 2,994 s on 32 vCPUs (AMD EPYC).", "r²SCAN stress of the undoped cell in VASP (216 atoms): 1,239 s on 32 vCPUs (Intel Xeon)."]}